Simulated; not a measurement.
{"formula": "CaLaNiPd", "space_group": "Amm2", "property": "Bader charges", "method": {"name": "r²SCAN, with Bader's analysis of the density", "program": "our DFT code", "known_error": "In our tests on over 100 crystals, our DFT code's and VASP's mean charges of an element differed by 0.01 e in the median, and by about 0.3 e at most, in perchlorates, where our DFT code's match a calculation with all the electrons."}, "notes": ["A Bader charge is not an oxidation state: in a salt it's usually smaller, and in an alloy it also counts how the atoms share the space.", "Our own script averages the atoms' charges, and gives any maximum of the density on a bond between two like atoms of a non-metal or metalloid to those atoms.", "Electrons between the atoms, as in an electride, count as an atom's unless the density has a maximum there."], "values": {"mean_charges_e": {"Ca": 1.31, "La": 1.25, "Ni": -1.13, "Pd": -1.43}, "mean_basin_volumes_Å3": {"Ca": 14.6, "La": 24.8, "Ni": 24.0, "Pd": 29.7}}, "structure": {"cell": {"a": 4.2, "b": 3.991, "c": 11.102}, "sites": [["Ca", "2a", 0, 0, 0], ["La", "2b", 0.5, 0, 0.2783], ["Ni", "2a", 0, 0, 0.7165], ["Pd", "2b", 0.5, 0, 0.5694]], "relaxed_in": "r²SCAN", "starting_structure": "a calculated one from the Alexandria database"}, "ground_state": {"method": "r²SCAN", "program": "our DFT code", "energy_above_hull_meV_per_atom": 48, "magnetic_order": "none"}, "run_times": {"this_property": ["Our DFT code, r²SCAN single point with Bader charges (4 atoms, 2,304 k-points): 55 s on 4 vCPUs (AMD EPYC)."]}}